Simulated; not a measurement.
{"formula": "FrUCl6", "space_group": "R-3m", "property": "magnetic ordering temperature, exchange couplings and magnons", "method": {"name": "r²SCAN+U (U = 1 eV on uranium) fit to collinear orders' energies, with a classical Monte Carlo", "program": "The DFT code and UppASD 6.0.2", "known_error": "Our tests had too few crystals with such spins to give its error."}, "notes": ["These values belong to the calculated collinear order, which may well not be the real one, and another order would have others.", "The couplings are from the energies of collinear orders, with the relaxed crystal held. 10 runs were made, in cells of up to 32 atoms. The k-meshes have 9 to 27 points.", "The Curie–Weiss temperature is much rougher than an ordering temperature, and can have the wrong sign where couplings compete.", "With the same couplings, quantum spins S would have mean-field and Curie–Weiss temperatures (S + 1)/S times as large as these classical ones.", "With a U the couplings and magnons may still be too strong. Classical spins order too low, which can hide that in the temperature.", "The remaining notes are on the crystal's structure and ground state.", "Nearly all the compounds of Fr from which the hull is built are copies of like elements' compounds, so a missing competing phase is likelier than usual.", "The ground state's moments on uranium are the spins alone, without the orbital moments that spin–orbit coupling brings. The real moments on uranium, and their order, may be quite different, or they may vanish.", "In our tests on UO₂, CeO₂ and CeF₃, the gap in r²SCAN+U was about 1 to 3 eV too narrow (against the measured gaps in Chen and Kaltsoyannis, J. Phys. Chem. C 126, 11426, 2022; Lukens et al., Chemical Science, 2023; and Itoh et al., Journal of Luminescence, 2009).", "With spin–orbit coupling a gap in r²SCAN+U is usually too narrow, so it needn't be nearer the real one than the gap without.", "r²SCAN+U can choose the wrong magnetic order, or give one to a crystal that really has none."], "caution": "Some of these results are doubtful; see the notes after them.", "values": {"neel_temperature_K": null}, "structure": {"cell": {"a": 10.117, "c": 9.413}, "sites": [["Fr", "3a", 0, 0, 0], ["U", "3b", 0, 0, 0.5], ["Cl", "18h", 0.1169, 0.8831, 0.6584]], "relaxed_in": "r²SCAN+U (U = 1 eV on uranium)", "starting_structure": "a guess, made by putting other elements into another crystal's structure, with its cell estimated from like compounds, by learned potentials and a fit to DFT's volumes"}, "ground_state": {"method": "r²SCAN+U", "program": "dft", "energy_above_hull_meV_per_atom": 0, "magnetic_order": "antiferromagnetic", "kind_of_order_is_decided_in_this_method": false}, "notes_on_the_results": {"notes": ["Because of the f moments of U, none of the figures below is given as a value.", "They are fitted to E = −Σ J e·e over pairs of unit vectors, so a positive J favours parallel spins. There are 2 couplings, out to 8.6 Å, which take in those of longer bonds. The fit misses the energies by 0.00 meV per spin, where those energies span 0.43 meV per spin. The spins are U 1.0 μB, by the orders' net moments. Spin–orbit coupling is left out, and the functional describes the f moments of U badly, so what follows may be far from the truth. One of the orders lies 0.12 meV per spin below the calculated order.", "The chief couplings in meV, each with the first atom's number of such neighbours and how their spins lie: U–U −0.01 (6 at 6.63 Å, 67% opposed), −0.07 (6 at 8.57 Å, 67% opposed).", "All of one atom's couplings add up to: U +0.16 meV. In such a sum each counts as positive where it favours this order. In the model, parallel spins lie 0.31 meV per spin above this order, with the structure held.", "Cooled in UppASD, the model ends in another collinear order, 0.12 meV per spin below this order. That gain is 61.2% of the cooled state's energy. In that state the U–U pairs at 6.63 Å that are opposed in this order have a mean cosine of 0.00, and the U–U pairs at 8.57 Å that are parallel in this order have a mean cosine of −1.00.", "In a classical Monte Carlo (UppASD) the cooled state orders at 1.1 K, against 1.5 K in mean field. That state isn't the collinear order that was calculated. The order's stiffness depends on distant couplings, which stand in for all longer ones, so the Monte Carlo's figure is rough. The Curie–Weiss temperature is −1.8 K for these classical spins.", "The remaining notes are on the crystal's structure and ground state.", "The magnetic order is undecided, since the lowest states are too close to rank with confidence.", "The gap depends on the order: in r²SCAN+U and on the same k-points, another state, with a net moment of 1.0 μB per formula unit, has a gap that is 0.05 eV narrower."]}, "run_times": {"this_property": ["r²SCAN+U single point, 6 runs (16 atoms, spin-polarised): from 53 s (20 k-points) to 80 s (18 k-points) on 4 vCPUs (Intel Xeon), summing to 6.7 min.", "r²SCAN+U single point, 4 runs (32 atoms, spin-polarised): from 54 s (9 k-points) to 81 s (16 k-points) on 16 vCPUs (Intel Xeon), summing to 4.4 min.", "UppASD, classical Heisenberg Monte Carlo temperature scan with the model's ground state (2 spins and 12 couplings per cell, supercells of some thousands of spins): 19 s on 16 vCPUs (Intel Xeon).", "Together these used 1.7 vCPU-hours."]}}